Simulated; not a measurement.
{"formula": "Na3U2NpS6", "space_group": "C2/m", "property": "plasma frequency and Fermi velocity", "method": {"name": "r²SCAN", "program": "The DFT code and BoltzTraP2 26.3.1", "known_error": "In our tests on 28 metals, its plasma frequencies missed the measured ones by 13% in the median and were mostly too high, most of all in the magnets Fe and FeSn, at 1.7 and 2.6 times the measured."}, "notes": ["BoltzTraP2 interpolated the bands from 765 irreducible k-points. The sums over the Fermi surface are at 300 K, without spin–orbit coupling. The plasma frequency is Drude's, unscreened. All electrons are taken to have one mean free path λ, which isn't calculated. Correlations that make electrons heavier are left out.", "In reality an actinide's 5f bands are much changed by spin–orbit coupling and by correlation, which are left out, so these figures are only a rough guide wherever those bands reach the Fermi level.", "These are the figures of the magnetic order that is given, and can change much with that order.", "The remaining notes are on the crystal's structure and ground state.", "A partly filled 5f shell has several states in r²SCAN, and a calculation can end in one that is up to 0.1 eV per atom above the lowest, with another gap and another ranking of the magnetic orders.", "The ground state's moments on uranium and neptunium are the spins alone, without the orbital moments that spin–orbit coupling brings. The real moments on uranium and neptunium, and their order, may be quite different, or they may vanish.", "r²SCAN puts the filled 5f levels of uranium and neptunium too high and the empty ones too low, which can close a gap.", "r²SCAN can give a metal moments that are too large, or that the real one lacks, and can choose the wrong order."], "caution": "Some of these results are doubtful; see the notes after them.", "structure": {"cell": {"a": 17.782, "b": 4.06, "c": 8.172, "beta": 103.71}, "sites": [["Na", "2a", 0, 0, 0], ["Na", "4i", 0.3337, 0, 0.6653], ["U", "4i", 0.3333, 0, 0.1666], ["Np", "2c", 0, 0, 0.5], ["S", "4i", 0.164, 0, 0.5925], ["S", "4i", 0.17, 0, 0.0758], ["S", "4i", 0.4962, 0, 0.2578]], "relaxed_in": "r²SCAN", "starting_structure": "a calculated one from the Alexandria database"}, "values": {"plasma_frequency_eV": 0.97, "rms_fermi_velocity_1e5_m_per_s": 3.24, "resistivity_times_mean_free_path_1e-16_ohm_m2": 192, "lowest_plasma_frequency_eV": 0.22, "highest_plasma_frequency_eV": 1.29, "resistivity_times_mean_free_path_along_best_axis_1e-16_ohm_m2": 105, "resistivity_times_mean_free_path_along_worst_axis_1e-16_ohm_m2": null}, "ground_state": {"method": "r²SCAN", "program": "dft", "energy_above_hull_meV_per_atom": 1, "magnetic_order": "antiferromagnetic", "kind_of_order_is_decided_in_this_method": false}, "notes_on_the_results": {"notes": ["The plasma frequency is 1.29 eV along b, 1.06 at 22° from [101] and 0.22 at 20° from [10−1], with a root mean square of 0.97. On their own k-mesh, these sums have 0.082 states per eV and atom at the Fermi level.", "The resistivity times λ is 105 × 10⁻¹⁶ Ω m² along b, 179 at 22° from [101] and 2200 at 19° from [10−1], with a harmonic mean of 192. A product of over 999 isn't given as a value, since it is only rough, and the k-mesh's noise can make it far too low.", "In this method it has few carriers, whose number rests on a slight overlap of the bands, so these figures are only rough.", "The remaining notes are on the crystal's structure and ground state.", "The magnetic order is undecided, since the lowest states are too close to rank with confidence.", "The ground state's bands, in r²SCAN, touch or overlap only slightly, and that functional can close a real gap.", "Spin–orbit coupling takes the ground state's density of states at the Fermi level from 0.09 to 0.12 per eV per atom."]}, "run_times": {"this_property": ["r²SCAN single point with band energies, 8 runs (24 atoms, 144 k-points, spin-polarised): from 23 min (bands at 43 k-points) to 38 min (bands at 314 k-points) on 16 vCPUs (Intel Xeon), summing to 4.1 h.", "BoltzTraP2, band interpolation and Boltzmann transport, 4 runs (24 atoms, 12 bands): from 2 s (314 irreducible k-points) to 4 s (765 irreducible k-points) on 4 vCPUs, summing to 14 s.", "Together these used 66 vCPU-hours."]}}